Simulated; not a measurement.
{"formula": "Cu2GeS3", "space_group": "Cc", "property": "the band gap as a Kohn–Sham gap plus an explicit derivative discontinuity", "method": {"name": "the GLLB-SC potential, starting from the crystal as relaxed in r²SCAN", "program": "GPAW 26.7.0", "run_in": "GLLB-SC", "in_general": "Kuisma and colleagues' potential (2010) models exact exchange, and jumps when an electron is added. It runs self-consistently on the ground state's structure, in any antiferromagnetic order, without spin–orbit coupling. Against measured gaps (Tran and Blaha's list, 2017), at measured cells, ours err by 0.35 eV without bias for 29 common s–p semiconductors. They average 0.8 eV too high for 19 wide-gap insulators, and 0.9 too low for four copper(I) compounds. GPAW gives the levels and the discontinuity, and our own scripts find the band edges. Any check in JDFTx uses pseudopotentials from an atomic solver of our own, since it can't read GPAW's files."}, "structure": {"cell": {"a": 6.423, "b": 11.211, "c": 6.443, "beta": 109.05}, "sites": [["Cu", "4a", 0, 0.0848, 0], ["Cu", "4a", 0.0043, 0.2521, 0.4993], ["Ge", "4a", 0.02, 0.4126, 0.0186], ["S", "4a", 0.3796, 0.0824, 0.1328], ["S", "4a", 0.3807, 0.2471, 0.6259], ["S", "4a", 0.384, 0.4155, 0.1243]], "relaxed_in": "r²SCAN", "starting_structure": "a calculated one from the Materials Project"}, "values": {"band_gap_in_GLLB-SC_in_eV": 0.97, "excess_of_the_least_direct_gap_over_the_band_gap_in_GLLB-SC_in_eV": 0}, "notes_on_the_results": {"notes": ["Band gap in GLLB-SC, by GPAW, on the structure that r²SCAN gave: 0.97 eV, direct, at Γ.", "The Kohn–Sham levels lie 0.70 eV apart, and the derivative discontinuity raises the empty ones by 0.27 eV.", "Band gap in r²SCAN itself, by our DFT code in the ground state: 0.43 eV, direct, at Γ."]}, "run_times": {"this_calculation": ["GPAW, GLLB-SC ground state and band-edge search (12 atoms, 100 k-points): 3.4 min on 16 vCPUs (AMD EPYC)."]}}